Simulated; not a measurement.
{"formula": "Ag2Ga2Se3S", "space_group": "C2", "property": "point defect", "of": {"defect": "Ga vacancy"}, "method": {"name": "HSE06 supercell at one k-point, with the atoms held where r²SCAN left them after a search in PBEsol, and corrected for its size", "program": "VASP 6.6.1, with our DFT code for the band gap and the permittivities, and pydefect 0.10.1 for the correction", "known_error": "This sort of defect wasn't checked systematically, but donors' levels deeper than 0.1 eV were 0.3 eV from measured ones on average, and anion vacancies' 0.5 eV."}, "notes": ["Charges from +3 to −3 were calculated, in a supercell of 48 atoms whose images lie 10.9 Å apart. There, at one mean-value k-point, away from Γ, VASP relaxed 40 defect structures with PBEsol, and then, with r²SCAN, the best at each charge that the defect held. A relaxation stops, often at its first step in the second functional, once it is predicted to gain under 4 meV more in the first or 8 meV in the second, and that gain is counted. One that runs out of steps may have up to 50 meV left. The size correction (after Kumagai and Oba) uses a static permittivity of 10.1 to 10.4 by axis.", "Only the nearest neighbours are listed, so longer bonds may be left out.", "The remaining notes are on the crystal's structure and ground state.", "r²SCAN puts Cu's and Ag's filled d levels too high, so such a compound's gap is typically 0.6 to 1.1 eV too narrow, and can close."], "caution": "Some of these results are doubtful; see the notes after them.", "structure": {"cell": {"a": 12.29, "b": 6.011, "c": 5.883, "beta": 118.43}, "sites": [["Ag", "4c", 0.1139, 0, 0.8276], ["Ga", "4c", 0.1246, 0.4961, 0.3764], ["Se", "2a", 0, 0.7206, 0], ["Se", "4c", 0.2429, 0.2359, 0.2699], ["S", "2b", 0, 0.3002, 0.5]], "relaxed_in": "r²SCAN", "starting_structure": "a calculated one from the Materials Project"}, "values": {"host_band_gap_eV": 1.64, "stable_charges": null, "transition_levels": [{"charges": "+1/0", "above_valence_band_eV": 0.47, "below_conduction_band_eV": 1.17}, {"charges": "0/-1", "above_valence_band_eV": null, "below_conduction_band_eV": null}, {"charges": "-1/-3", "above_valence_band_eV": null, "below_conduction_band_eV": null}]}, "ground_state": {"method": "r²SCAN", "program": "our DFT code", "energy_above_hull_meV_per_atom": 2, "magnetic_order": "none"}, "notes_on_the_results": {"notes": ["VASP then ran HSE06 on seven of the defect's structures and on the perfect cell, with the atoms held. Those are the states that were stable in r²SCAN or might become so, and the hybrid hasn't tested any other charge. The valence-band top is the perfect cell's highest level, moved by r²SCAN's step from its k-point to the true top, and the gap of 1.6 eV is HSE06's by our DFT code.", "A hybrid can put a charge's structures and spins in another order than r²SCAN does, and tends to favour bonds between anions. So any other one that r²SCAN had relaxed was to be repeated too, if by r²SCAN's differences of energy it would come within 0.2 eV of being stable in HSE06, or within 0.8 eV where it has more such bonds than r²SCAN's choice. That added one run, at a charge of +1, but that changes none of the stable states.", "The level (+1/0) lies 0.47 eV above the valence-band top and 1.17 eV below the conduction-band bottom.", "At a charge of −3, its nearest S (at first 2.31 Å away) moves about 0.05 Å inwards, and its 3 nearest Se (at first 2.42 Å away) move about 0.2 Å inwards. At a charge of −1, its nearest S (at first 2.31 Å away) moves about 0.05 Å inwards, and its 3 nearest Se (at first 2.42 Å away) move by 0.2 to 0.5 Å inwards, and two Se have formed a bond of 2.45 Å. At a charge of 0, with one unpaired electron and 44% of the atoms' spin on one Se and one S, its nearest S (at first 2.31 Å away) moves about 0.15 Å inwards, and its 3 nearest Se (at first 2.42 Å away) move by 0.2 to 0.5 Å inwards, and two Se have formed a bond of 2.44 Å. At a charge of +1, one Se atom nearby moves 1.8 Å towards the site, and then has 1 S at 2.28 Å and 1 Se at 2.39 Å.", "At a charge of 0 and −1 at least one starting structure didn't settle, or rearranged the whole cell, and is left out. At a charge of −1 or above, the vacancy's holes can bond the anions around it in many ways. So further starting structures brought those anions together, or moved one towards the empty site. The most promising new structures, if any, were also relaxed in r²SCAN, and count where it finds them clearly lower. A still lower one isn't ruled out.", "The charge 0 is stable by only 0.05 eV, which is within this method's error, so it may not be stable at all.", "Separate calculations, on this crystal or similar ones, suggest that, at a charge of −2, the vacancy may have a lower structure than this search found, in which an atom of another element has left its own site for the empty one. So the values that this is estimated to change most aren't given, and others may be off by some tenths of an eV. The other values and notes are for the structures that were found, which may persist behind a barrier that wasn't calculated."]}, "run_times": {"this_property": ["Our DFT code, r²SCAN single point (8 atoms, 60 k-points): 11 s on 4 vCPUs (AMD EPYC).", "Our DFT code, HSE06 single point with band energies (8 atoms, 75 k-points, bands at 1 k-point): 1.7 min on 16 vCPUs (AMD EPYC).", "Our DFT code, r²SCAN single point with band energies (8 atoms, 5×5×5 k-mesh, bands at 4 k-points): 20 s on 4 vCPUs (AMD EPYC).", "Our DFT code, r²SCAN DFPT Γ-point phonons, permittivity and Born charges with their ground state (8 atoms, 135 k-points, 594-point k-mesh for the density and further k-points of its own for the field's response): 5.2 min on 16 vCPUs (AMD EPYC).", "pydefect, finite-size charge corrections, 53 runs: 2 to 4 s each on 4 vCPUs, summing to 2.0 min.", "Its runs, timed or not, include those on the perfect crystal, and the semilocal search for the defect's structures."]}}